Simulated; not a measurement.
{"formula": "AlVTe2O8", "space_group": "P2_1/c", "property": "relaxed structure and ground state", "method": {"name": "PBE", "program": "dft", "in_general": "The crystal is relaxed with density functional theory in a plane-wave PAW code, using PBE, a GGA functional, with spin. DFT starts from a learned potential's guess (PET-MAD or PET-OMat) where that lies near the starting structure, and from the starting structure too where the guess goes far. A few collinear magnetic orders are tried wherever a moment survives, and the relaxation keeps the starting symmetry unless such an order lowers it. All this is at 0 K, for perfectly ordered crystals, without zero-point energy, spin–orbit coupling, a Hubbard U or long-range dispersion forces."}, "values": {"volume_Å3_per_atom": 14.0, "density_g_per_cm3": 4.56, "formation_energy_eV_per_atom": -1.801, "band_gap_eV": 2.79, "least_direct_gap_eV": 2.79, "magnetic_order": "none"}, "structure": {"cell": {"a": 8.325, "b": 4.893, "c": 17.839, "beta": 112.39}, "sites": [["Al", "4e", 0.009, 0.2386, 0.1744], ["V", "4e", 0.2639, 0.2212, 0.4259], ["Te", "4e", 0.2033, 0.6523, 0.0711], ["Te", "4e", 0.3147, 0.7419, 0.777], ["O", "4e", 0.0364, 0.093, 0.5808], ["O", "4e", 0.097, 0.0529, 0.9005], ["O", "4e", 0.0967, 0.5573, 0.2505], ["O", "4e", 0.2085, 0.5734, 0.8605], ["O", "4e", 0.2192, 0.0635, 0.2109], ["O", "4e", 0.3243, 0.1124, 0.5311], ["O", "4e", 0.3654, 0.5943, 0.1809], ["O", "4e", 0.4273, 0.1345, 0.9135]], "relaxed_in": "PBE", "starting_structure": "a measured one from the Crystallography Open Database", "before_relaxation": {"space_group": "P2_1/c", "cell": {"a": 7.935, "b": 4.841, "c": 17.697, "beta": 112.86}, "sites": [["Al", "4e", 0.0121, 0.2488, 0.1756], ["V", "4e", 0.2713, 0.2241, 0.4285], ["Te", "4e", 0.2065, 0.6642, 0.0697], ["Te", "4e", 0.3295, 0.7344, 0.7791], ["O", "4e", 0.0339, 0.0806, 0.5798], ["O", "4e", 0.0967, 0.0465, 0.9007], ["O", "4e", 0.0995, 0.5707, 0.2507], ["O", "4e", 0.2224, 0.5689, 0.8616], ["O", "4e", 0.2324, 0.0759, 0.2144], ["O", "4e", 0.3317, 0.1088, 0.534], ["O", "4e", 0.3723, 0.6117, 0.1797], ["O", "4e", 0.4444, 0.1263, 0.9202]]}}, "measured": ["Measured at 298 K: a = 7.935 Å, b = 4.841 Å, c = 17.697 Å and β = 112.86° (Bae et al., Inorganic Chemistry, 2016; COD 4344686). The relaxed volume is 7.3% larger. In the measured cell, the relaxed fractional coordinates put every atom within 0.15 Å of its measured place."], "notes_on_the_results": {"notes": ["Relaxed AlVTe₂O₈: space group P2_1/c, 48 atoms in the primitive cell, 14.00 Å³ per atom, 4.56 g/cm³", "Neighbours: Al has 6 O at 1.83 to 2.06 Å [AlO₆ octahedron, uneven bonds, angles 80 to 99°]. V has 4 O at 1.62 to 1.83 Å [VO₄ tetrahedron, uneven bonds]. Te1 has 3 O (1 at 1.89, 1 at 1.93 and 1 at 1.94 Å) [TeO₃ trigonal pyramid]. Te2 has 4 O at 1.88 to 2.16 Å. O1 and O5 have 1 Te at 1.88 to 1.89 Å and 1 Al at 1.83 to 1.95 Å (Te–O–Al 132 to 135°). O2 has 1 V at 1.70 Å and 1 Al at 1.92 Å (V–O–Al 141°). O3 has 1 Te at 1.96 Å and 2 Al at 2.01 and 2.06 Å. O4 has 1 V at 1.80 Å, 1 Al at 1.91 Å (V–O–Al 125°) and 1 Te at 2.16 Å. O6 has 1 V at 1.83 Å and 1 Te at 1.94 Å (V–O–Te 127°). O7 has 2 Te at 1.93 and 2.08 Å (120° apart). O8 has 1 V at 1.62 Å. The shortest Al–V distance is 3.29 Å and Al–Al 3.69 Å.", "The strongest bonds, judged by their lengths, form layers, and the shortest contact between those is Te–O at 2.97 Å.", "Formation energy: −1.801 eV per atom, from fcc Al (space group Fm-3m), bcc V (space group Im-3m), trigonal Te (space group P3_121) and O₂ molecules.", "Magnetism: no moments survive from a start with parallel spins.", "Band gap (PBE): 2.79 eV, direct, at the zone-boundary point k = (0.5, 0, 0). The valence bands are as high at a point near k = (0.35, 0, −0.54), to within 0.01 eV. Here k is in the reciprocal axes of the conventional cell."]}, "run_times": {"this_calculation": ["The learned potential PET-OMat, first guess at the structure, which DFT may not use (48 atoms): 19 s on 4 vCPUs (AMD EPYC).", "PBE single point (48 atoms, 16 k-points, spin-polarised): 12 s on 16 vCPUs (AMD EPYC).", "PBE relaxation, 2 runs (48 atoms): 22 s (70 k-points, 2 steps) and 25 s (16 k-points, 12 steps) on 16 vCPUs (AMD EPYC).", "PBE single point with band energies, 3 runs (48 atoms, 12 k-points): from 8 s (bands at 11 k-points) to 22 s (bands at 41 k-points) on 16 vCPUs (AMD EPYC), summing to 47 s.", "PBE single point with band energies (48 atoms, 12 k-points, bands at 6 k-points): 18 s on 4 vCPUs (AMD EPYC).", "Together these used 31 vCPU-minutes."]}}